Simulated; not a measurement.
{"formula": "CaLaBiFeO6", "space_group": "Pc", "property": "band gap", "method": {"name": "HSE06, without phonons or spin–orbit coupling", "program": "dft", "known_error": "In our tests on 44 magnetic insulators of 3d metals, HSE06 missed the measured gap, mostly an edge of absorption, by 0.7 eV on average, and was usually too wide."}, "notes": ["Those differ slightly, which adds to the error of any difference between the runs, and can by itself fail a check.", "The least direct gap is taken within one spin.", "Spin–orbit coupling, which is left out, may narrow or close this gap.", "In our tests on 266 insulators with bismuth, it took 0.45 eV off the gap in the median, and up to 1.7.", "HSE06 can hold up moments and open a false gap in a compound that is really a metal, as many with one d electron or a mixed valence are.", "HSE06 with spin–orbit coupling isn't set up here for magnets.", "Coordinates of k are in the reciprocal axes of the conventional cell.", "The remaining notes are on the crystal's structure and ground state.", "r²SCAN+U can choose the wrong magnetic order, or give one to a crystal that really has none."], "caution": "The crystal's structure or ground state is in some doubt; see the notes after the results.", "structure": {"cell": {"a": 5.639, "b": 5.856, "c": 9.847, "beta": 124.48}, "sites": [["Ca", "2a", 0, 0.1933, 0], ["La", "2a", 0.4695, 0.3031, 0.501], ["Bi", "2a", 0.732, 0.2469, 0.2497], ["Fe", "2a", 0.2333, 0.2488, 0.752], ["O", "2a", -0.0012, 0.4386, 0.8063], ["O", "2a", 0.1057, 0.0339, 0.3119], ["O", "2a", 0.3577, 0.4593, 0.1926], ["O", "2a", 0.4675, 0.0604, 0.6976], ["O", "2a", 0.5825, 0.2893, 0.9878], ["O", "2a", 0.8933, 0.2045, 0.5146]], "relaxed_in": "r²SCAN+U (U = 2.5 eV on Fe)", "starting_structure": "a calculated one from the Alexandria database"}, "values": {"band_gap_eV": 0.13, "gap_type": "between opposite spins", "valence_top_at": "zone-boundary point k = (0, 0.5, 0.5)", "conduction_bottom_at": "Γ", "least_direct_gap_eV": 1.29, "least_direct_gap_at": "Γ", "band_gap_with_spin_orbit_eV": null, "sizes_of_the_largest_moments_within_atomic_spheres_μB": {"Fe": 3.96, "Bi": 0.11}}, "ground_state": {"method": "r²SCAN+U", "program": "dft", "energy_above_hull_meV_per_atom": 85, "band_gap_eV": 0.0, "band_gap_with_spin_orbit_eV": 0.0, "magnetic_order": "ferromagnetic"}, "notes_on_the_results": {"notes": ["The valence top is in the minority spin, and the conduction bottom in the other.", "The remaining notes are on the crystal's structure and ground state.", "The crystal comes out as a metal with its U, which suits insulators: a U favours moments, and an order of charges or orbitals that would open a gap can be missed."]}, "run_times": {"this_property": ["HSE06 single point with band energies, 2 runs (20 atoms, 60 k-points, spin-polarised): 2.6 min (bands at 4 k-points) and 3.2 min (bands at 5 k-points) on 16 vCPUs (AMD EPYC).", "PBEsol+U single point, 2 runs (20 atoms, 12 k-points, spin-polarised): 18 s each on 4 vCPUs (AMD EPYC).", "PBEsol+U search for the lowest filling of the orbitals (20 atoms, 12 k-points, spin-polarised, light settings): 19 s on 4 vCPUs (AMD EPYC).", "HSE06 single point with band energies (20 atoms, 60 k-points, bands at 4 k-points, spin-polarised): 14 min on 16 vCPUs (AMD EPYC).", "Together these used 5.3 vCPU-hours."]}}